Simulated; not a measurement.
{"formula": "TiNiAl2", "space_group": "P4/mmm", "property": "orbital make-up of the electronic states", "method": {"name": "r²SCAN, with Löwdin's projections of the states", "program": "our DFT code", "known_error": "In our tests on 61 crystals, our DFT code and VASP agreed within 0.05 eV on a centre and 1 point on a share nine times in ten, but another choice of orbitals often changes a share by 10 to 60% of itself, and typically moves a centre by 0.1 eV, or by 0.3 for an early metal's d and 0.7 for a metal's p."}, "notes": ["Our DFT code projects the states on free atoms' orbitals, made orthogonal by Löwdin's method, and our own script averages over energy, so counts and shares are approximate.", "A shell's centre is the mean energy of the middle 80% of its filled states, over all its element's atoms, and its marks are the means around their 10% and 90% points. Its count includes its share of the bonds, so a formally empty shell has one too.", "Energies are from the Fermi level, and states are counted down to −12 eV, or −17 for Ti 3d and Al 3p. A shell may have gaps between its marks, so its centre is a mean and needn't be a level. Weight in a distant band can pull a mark far out, and the centre too.", "Densities of states are of both spins, and are converged to about 5%, except beside narrow peaks and in dips. Those at the Fermi level are averaged over about 0.1 eV, so beside a steep edge they take in its tail.", "The rest of the states lies in shells that aren't named, such as most elements' outer s, or in no orbital, as between the atoms. Most metals' empty p shells aren't projected on, so their neighbours' counts and shares take in part of that weight."], "structure": {"cell": {"a": 2.842, "c": 6.854}, "sites": [["Ti", "1a", 0, 0, 0], ["Ni", "1b", 0, 0, 0.5], ["Al", "2h", 0.5, 0.5, 0.2887]], "relaxed_in": "r²SCAN", "starting_structure": "a calculated one from the Alexandria database"}, "values": {"filled_shells": {"Ti 3d": {"electrons_per_atom": 3.0, "centre_eV": -1.31, "lower_mark_eV": -3.8, "upper_mark_eV": -0.2}, "Ni 3d": {"electrons_per_atom": 9.0, "centre_eV": -2.34, "lower_mark_eV": -4.0, "upper_mark_eV": -1.0}, "Al 3p": {"electrons_per_atom": 2.4, "centre_eV": -3.7, "lower_mark_eV": -7.6, "upper_mark_eV": -0.9}}, "states_at_the_fermi_level_per_eV_per_atom": 0.44, "mean_states_per_eV_per_atom_in_ranges_from_the_fermi_level": {"−1.5 to 0 eV": 0.7, "−0.3 to 0 eV": 0.59, "0 to 0.3 eV": 0.34, "0 to 1.5 eV": 0.39}, "shares_at_the_fermi_level_percent": {"Ti 3d": 54, "Al 3p": 19, "Ni 3d": 19, "the rest": 8}, "states_at_the_fermi_level_per_eV_per_atom_of_its_element": {"Ti 3d": 0.95, "Ni 3d": 0.34, "Al 3p": 0.17}}, "ground_state": {"method": "r²SCAN", "program": "our DFT code", "energy_above_hull_meV_per_atom": 14, "magnetic_order": "none"}, "notes_on_the_results": {"notes": ["Within 1.5 eV of the Fermi level the density of states, per eV and atom and averaged over about 0.1 eV, is highest (1.04) at −0.60 eV. It stays above half of that from −1.08 to −0.08 eV. Within 1.5 eV of the Fermi level it is lowest (0.25) at +1.00 eV."]}, "run_times": {"this_property": ["Our DFT code, r²SCAN single point with density of states (4 atoms, 720 k-points, 5,290-point k-mesh for the density of states): 15 s on 4 vCPUs (AMD EPYC)."]}}